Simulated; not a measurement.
{"formula": "LuCuSi", "space_group": "P6_3/mmc", "property": "plasma frequency and Fermi velocity", "method": {"name": "r²SCAN", "program": "The DFT code and BoltzTraP2 26.3.1", "known_error": "In our tests on 28 metals, its plasma frequencies missed the measured ones by 13% in the median and were mostly too high, most of all in the magnets Fe and FeSn, at 1.7 and 2.6 times the measured."}, "notes": ["BoltzTraP2 interpolated the bands from 392 irreducible k-points. The sums over the Fermi surface are at 300 K, without spin–orbit coupling. The plasma frequency is Drude's, unscreened. All electrons are taken to have one mean free path λ, which isn't calculated. Correlations that make electrons heavier are left out."], "structure": {"cell": {"a": 4.066, "c": 7.275}, "sites": [["Lu", "2a", 0, 0, 0], ["Cu", "2c", "1/3", "2/3", 0.25], ["Si", "2d", "1/3", "2/3", 0.75]], "relaxed_in": "r²SCAN", "starting_structure": "a measured one from the Crystallography Open Database"}, "values": {"plasma_frequency_eV": 3.23, "rms_fermi_velocity_1e5_m_per_s": 4.46, "resistivity_times_mean_free_path_1e-16_ohm_m2": 24.9, "lowest_plasma_frequency_eV": 2.27, "highest_plasma_frequency_eV": 3.62, "resistivity_times_mean_free_path_along_best_axis_1e-16_ohm_m2": 20.3, "resistivity_times_mean_free_path_along_worst_axis_1e-16_ohm_m2": 45.7}, "ground_state": {"method": "r²SCAN", "program": "dft", "energy_above_hull_meV_per_atom": 0, "magnetic_order": "none"}, "notes_on_the_results": {"notes": ["The plasma frequency is 3.62 eV in the ab plane and 2.27 along c, with a root mean square of 3.23. On their own k-mesh, these sums have 0.35 states per eV and atom at the Fermi level.", "The resistivity times λ is 20.3 × 10⁻¹⁶ Ω m² in the ab plane and 45.7 along c, with a harmonic mean of 24.9."]}, "run_times": {"this_property": ["r²SCAN single point with band energies, 4 runs (6 atoms, 600 k-points): from 14 s (bands at 150 k-points) to 34 s (bands at 320 k-points) on 4 vCPUs (AMD EPYC), summing to 87 s.", "r²SCAN single point with band energies (6 atoms, 600 k-points, bands at 392 k-points): 9 s on 16 vCPUs (AMD EPYC).", "BoltzTraP2, band interpolation and Boltzmann transport, 3 runs (6 atoms, 6 bands): from 7 s (76 irreducible k-points) to 9 s (392 irreducible k-points) on 4 vCPUs (AMD EPYC), summing to 24 s.", "Together these used 9.8 vCPU-minutes."]}}